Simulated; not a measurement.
{"formula": "Ag3Zn2Ga4", "space_group": "P3m1", "property": "electric field gradients and quadrupole couplings", "method": {"name": "r²SCAN", "program": "dft", "known_error": "In our tests on 74 crystals, 83 quadrupole couplings of various elements lay typically 10% from the measured ones, and within 25% four times in five, though small ones can be far off."}, "notes": ["The gradients are for atoms at rest. Vzz is the tensor's principal value of largest size. A coupling is the size of eQVzz/h, for the isotope's tabulated quadrupole moment Q (Stone, IAEA, INDC(NDS)-0833, 2021). A site's number counts its element's sites in the structure's order."], "caution": "Some of these results are doubtful; see the notes after them.", "values": {"sites": {"Ag1": {"Vzz_1e21_V_per_m2": -0.55, "asymmetry": 0.0}, "Ag2": {"Vzz_1e21_V_per_m2": null}, "Ag3": {"Vzz_1e21_V_per_m2": 1.1, "asymmetry": 0.0}, "Zn1": {"Vzz_1e21_V_per_m2": -4.99, "asymmetry": 0.0, "isotope": "67Zn", "quadrupole_coupling_size_MHz": 14.7, "highest_NQR_line_MHz": 4.42}, "Zn2": {"Vzz_1e21_V_per_m2": -2.75, "asymmetry": 0.0, "isotope": "67Zn", "quadrupole_coupling_size_MHz": 8.1, "highest_NQR_line_MHz": 2.43}, "Ga1": {"Vzz_1e21_V_per_m2": -5.04, "asymmetry": 0.0, "Vzz_axis": "along c", "isotope": "69Ga", "quadrupole_coupling_size_MHz": 20.8, "highest_NQR_line_MHz": 10.4}, "Ga2": {"Vzz_1e21_V_per_m2": -4.3, "asymmetry": 0.0, "Vzz_axis": "along c", "isotope": "69Ga", "quadrupole_coupling_size_MHz": 17.8, "highest_NQR_line_MHz": 8.89}, "Ga3": {"Vzz_1e21_V_per_m2": -7.13, "asymmetry": 0.0, "Vzz_axis": "along c (towards a neighbouring Zn)", "isotope": "69Ga", "quadrupole_coupling_size_MHz": 29.5, "highest_NQR_line_MHz": 14.7}, "Ga4": {"Vzz_1e21_V_per_m2": -4.43, "asymmetry": 0.0, "Vzz_axis": "along c", "isotope": "69Ga", "quadrupole_coupling_size_MHz": 18.3, "highest_NQR_line_MHz": 9.16}}}, "structure": {"cell": {"a": 2.981, "c": 19.798}, "sites": [["Ag", "1a", 0, 0, 0], ["Ag", "1a", 0, 0, 0.3412], ["Ag", "1b", "1/3", "2/3", 0.666], ["Zn", "1b", "1/3", "2/3", 0.2352], ["Zn", "1b", "1/3", "2/3", 0.4477], ["Ga", "1a", 0, 0, 0.5536], ["Ga", "1a", 0, 0, 0.78], ["Ga", "1b", "1/3", "2/3", 0.1108], ["Ga", "1b", "1/3", "2/3", 0.8878]], "relaxed_in": "r²SCAN", "starting_structure": "a calculated one from the Alexandria database"}, "ground_state": {"method": "r²SCAN", "program": "dft", "energy_above_hull_meV_per_atom": 104, "magnetic_order": "none"}, "notes_on_the_results": {"notes": ["In 10²¹ V/m², Vzz comes out as +0.06 (asymmetry 0.00) at Ag2. That isn't given as a value, since it changes much with the k-points.", "By Löwdin's projections, Ga1's p orbital along the axis of Vzz holds 1.07 electrons, and the two across it 0.70 each on average; Ga3's p orbital along the axis of Vzz holds 0.98 electrons, and the two across it 0.65 each on average; Ga4's p orbital along the axis of Vzz holds 0.80 electrons, and the two across it 0.62 each on average. These counts move charge from anions to cations, so they compare only between sites with like neighbours, and to about 0.03 electron. In our tests such counts followed large changes of a gradient, but not always those of about 10%.", "At Ag1, Ag3, Zn1 and Zn2, a coarser mesh of k-points may change the gradient by up to a quarter, or by 0.04 × 10²¹ V/m² where it is small."]}, "run_times": {"this_property": ["r²SCAN single point with electric field gradients, 2 runs (9 atoms): 13 s (1,764 k-points) and 21 s (3,645 k-points) on 16 vCPUs (AMD EPYC).", "r²SCAN single point (9 atoms, 867 k-points): 67 s on 4 vCPUs (Intel Xeon).", "Together these used 14 vCPU-minutes."]}}